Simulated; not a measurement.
{"formula": "Dy2NiMnO6", "space_group": "P2_1/c", "property": "band gap", "method": {"name": "HSE06, without phonons or spin–orbit coupling", "program": "our DFT code", "known_error": "In our tests on 44 magnetic insulators of 3d metals, HSE06 missed the measured gap, mostly an edge of absorption, by 0.7 eV on average, and was usually too wide."}, "notes": ["The least direct gap is taken within one spin.", "Real 4f levels can lie within the gap, and absorb light below it.", "Excitations within a partly filled d shell can absorb light far below this gap.", "Coordinates of k are in the reciprocal axes of the conventional cell.", "The remaining notes are on the crystal's structure and ground state.", "Dy is calculated as trivalent, with its 4f electrons held in the core, so their moment and levels are left out. Its PAW file is pslibrary's, regenerated with an added f projector that was set by agreement with VASP.", "r²SCAN+U can choose the wrong magnetic order, or give one to a crystal that really has none."], "structure": {"cell": {"a": 5.211, "b": 5.541, "c": 9.083, "beta": 124.54}, "sites": [["Dy", "4e", 0.2296, 0.0717, 0.749], ["Ni", "2a", 0, 0, 0], ["Mn", "2d", 0.5, 0, 0.5], ["O", "4e", 0.1512, 0.1872, 0.4487], ["O", "4e", 0.2614, 0.7082, 0.444], ["O", "4e", 0.364, 0.0342, 0.2581]], "relaxed_in": "r²SCAN+U (U = 2.4 eV on Ni and 1.7 eV on Mn)", "starting_structure": "a calculated one from the Open Quantum Materials Database"}, "values": {"band_gap_eV": 3.07, "gap_type": "indirect", "valence_top_at": "zone-boundary point k = (0.5, 0, 0)", "conduction_bottom_at": "zone-boundary point k = (0.5, 0.5, −0.5)", "least_direct_gap_eV": 3.36, "least_direct_gap_at": "zone-boundary point k = (0, 0.5, 0.5)", "sizes_of_the_largest_moments_within_atomic_spheres_μB": {"Mn": 2.7, "Ni": 1.67}}, "ground_state": {"method": "r²SCAN+U", "program": "our DFT code", "energy_above_hull_meV_per_atom": 0, "band_gap_eV": 2.11, "magnetic_order_without_4f_moments": "ferromagnetic"}, "notes_on_the_results": {"notes": ["Both edges belong to the majority spin."]}, "run_times": {"this_property": ["Our DFT code, HSE06 single point with band energies (20 atoms, 36 k-points, bands at 8 k-points, spin-polarised): 7.6 min on 16 vCPUs (AMD EPYC)."]}}